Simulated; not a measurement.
{"formula": "Pd5SiSb", "space_group": "P4/mmm", "property": "relaxed structure and formation energy", "method": {"name": "r²SCAN", "program": "dft", "known_error": "On alloys and other crystals with few anions or none in our tests, it missed measured formation enthalpies by 0.05 eV per atom and volumes by 1.5% on average. Its competing phases and elements may have used one too. Put on one zero, their energies agreed within 0.13 meV per atom in nine of ten, but about one magnetic run in fifty ended in another state."}, "notes": ["A learned potential took the relaxation's first steps, and DFT finished it. No distortion of lower symmetry was looked for, except any that an order of spins or orbitals brings, so the crystal may be unstable against one.", "The values with spin–orbit coupling rest on a further run, with no atom moved. All the others leave it out.", "The hull is built from a list of measured and predicted phases of these elements, in the same method. Most of those were relaxed by a learned potential and then loosely by DFT, which in a few left the potential's cell as it was.", "In our tests the cohesive energies of 22 transition metals missed by 0.4 eV per atom on average, and a compound carries its elements' errors in proportion.", "The states at the Fermi level are averaged over about 0.1 eV.", "A label such as Pd1 counts that element's sites, in the structure's order.", "The formation energy is relative to fcc Pd (ferromagnetic in r²SCAN, unlike the real metal; the moments lower that metal by about 10 meV per Pd atom), diamond Si and rhombohedral Sb.", "Our list of phases has no other structure of this formula, so none was compared."], "structure": {"cell": {"a": 3.979, "c": 6.982}, "sites": [["Pd", "1a", 0, 0, 0], ["Pd", "4i", 0, 0.5, 0.2974], ["Si", "1b", 0, 0, 0.5], ["Sb", "1c", 0.5, 0.5, 0]], "relaxed_in": "r²SCAN", "before_relaxation": {"source": "a calculated one from the Alexandria database", "space_group": "P4/mmm", "cell": {"a": 4.011, "c": 7.049}, "sites": [["Pd", "1a", 0, 0, 0], ["Pd", "4i", 0, 0.5, 0.2971], ["Si", "1b", 0, 0, 0.5], ["Sb", "1c", 0.5, 0.5, 0]]}}, "values": {"formation_energy_eV_per_atom": -0.543, "energy_above_hull_meV_per_atom": 3, "cohesive_energy_eV_per_atom": 4.5, "band_gap_eV": 0.0, "states_at_fermi_level_per_eV_per_atom": 0.35, "unenhanced_sommerfeld_coefficient_mJ_per_K2_per_mol_of_atoms": 0.83, "density_g_per_cm3": 10.25, "volume_Å3_per_atom": 15.79, "magnetic_order": "none", "formation_energy_with_spin_orbit_eV_per_atom": -0.537, "band_gap_with_spin_orbit_eV": 0.0, "states_at_fermi_level_with_spin_orbit_per_eV_per_atom": 0.35, "dimensions_of_bonding": 3, "is_polar": false, "nearest_neighbours_Å": {"Pd–Si": 2.44, "Pd–Sb": 2.81}, "neighbours": {"Pd1": "4 Sb at 2.81 Å and 8 Pd at 2.88 Å [cuboctahedron]", "Pd2": "2 Si at 2.44 Å (109° apart), 7 Pd (4 at 2.81, 1 at 2.83 and 2 at 2.88 Å) and 2 Sb at 2.88 Å", "Si": "8 Pd at 2.44 Å [cube]", "Sb": "12 Pd (4 at 2.81 and 8 at 2.88 Å) [cuboctahedron]"}, "shortest_distances_of_other_pairs_Å": {"Si–Si": 3.98, "Sb–Sb": 3.98}, "lowest_mixture_of_other_formulas": [{"formula": "Pd8Sb3", "space_group": "R-3c", "share_of_atoms": 0.524, "formation_energy_eV_per_atom": -0.45, "structure_is_from": "the Materials Project"}, {"formula": "Pd2Si", "space_group": "P-62m", "share_of_atoms": 0.286, "formation_energy_eV_per_atom": -0.683, "structure_is_from": "the Materials Project"}, {"formula": "Pd3Si", "space_group": "Pnma", "share_of_atoms": 0.191, "formation_energy_eV_per_atom": -0.608, "structure_is_from": "the Materials Project"}], "energy_above_that_mixture_meV_per_atom": 3}, "notes_on_the_results": {"notes": ["The relaxed crystal is itself among the listed phases, one built by analogy.", "No lower state came from starting with parallel spins."]}, "run_times": {"relaxation_and_ground_state": ["The learned potential PET-MAD, first guess at the structure, which DFT may not use (7 atoms): 19 s on 4 vCPUs (Intel Xeon).", "r²SCAN single point, 5 runs (7 atoms): from 9 s (294 k-points, light settings) to 16 s (810 k-points) on 4 vCPUs (AMD EPYC), summing to 58 s.", "r²SCAN relaxation (7 atoms, 384 k-points, 5 steps): 16 s on 4 vCPUs (AMD EPYC).", "r²SCAN relaxation (7 atoms, 810 k-points, 4 steps): 8 s on 16 vCPUs (AMD EPYC).", "r²SCAN single point with band energies (7 atoms, 384 k-points, bands at 205 k-points): 19 s on 4 vCPUs (AMD EPYC).", "r²SCAN single point with density of states (7 atoms, 216 k-points, 1,728-point k-mesh for the density of states): 13 s on 4 vCPUs (AMD EPYC).", "r²SCAN+SOC single point with density of states (7 atoms, 216 k-points, 1,728-point k-mesh for the density of states): 15 s on 16 vCPUs (AMD EPYC).", "Together these used 14 vCPU-minutes."]}}